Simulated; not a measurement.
{"formula": "CaIrCu", "space_group": "Imma", "property": "Mössbauer parameters", "of": {"nucleus": "193Ir"}, "method": {"name": "r²SCAN", "program": "dft", "known_error": "These runs use the DFT code's usual PAW data, as the ground state did."}, "notes": ["The hyperfine field rests on the calculated magnetic order, leaves out its orbital and dipolar parts, which can be as large, and isn't given as a value. It has hardly been tested at this nucleus, and may be several times off.", "Spin–orbit coupling is left out, which can move the gradients at and beside Ir. In our tests it moved some heavy elements' by next to nothing, and Bi's in Bi₂Se₃ by over half.", "The gradients are those of the magnetic state, whose order, uneven filling of the orbitals or slight distortion can give a site a gradient or an asymmetry that the structure's symmetry forbids.", "The remaining notes are on the crystal's structure and ground state.", "The magnetic orders were compared without spin–orbit coupling, which is strong on Ir, and can change which is lowest."], "caution": "The crystal's structure or ground state is in some doubt; see the notes after the results.", "values": {"sites": {"Ir": {"isomer_shift_mm_per_s": 1.24, "quadrupole_splitting_mm_per_s": -3.14, "Vzz_1e21_V_per_m2": -20.4, "asymmetry": 0.04, "Vzz_axis": "at 30° to its shortest bond (to Ir)", "contact_hyperfine_field_T": null}}}, "structure": {"cell": {"a": 5.209, "b": 5.264, "c": 7.473}, "sites": [["Ca", "4e", 0, 0.25, 0.6301], ["Ir", "4a", 0, 0, 0], ["Cu", "4c", 0.25, 0.25, 0.25]], "relaxed_in": "r²SCAN", "starting_structure": "a calculated one from the Alexandria database"}, "ground_state": {"method": "r²SCAN", "program": "dft", "energy_above_hull_meV_per_atom": 0, "magnetic_order": "ferromagnetic"}, "notes_on_the_results": {"notes": ["The parameters are for atoms at rest. Velocities are for the γ ray of 73 keV. The splitting has the sign of eQVzz, for the ground level's tabulated quadrupole moment Q of +751 mb (Stone, IAEA, INDC(NDS)-0833, 2021).", "At Ir the calculation gives a contact hyperfine field of −13.0 T, counted as positive along the crystal's net spin moment.", "By Löwdin's projections in the DFT code, Ir's d orbitals hold 8.19 electrons, and dxy + dx²−y² − (dxz + dyz)/2 − dz² is +0.30, with z along the axis of Vzz. These counts move charge from anions to cations, so they compare only between sites with like neighbours, and to about 0.03 electron. A positive imbalance makes Vzz more positive, but uneven p orbitals, which aren't counted, often outweigh it.", "The isomer shift is against Ir metal, from the density at the nucleus by a straight line that is fitted to the measured shifts of 7 sites. So few sites make the known error itself unsure, and five of them are complex ions, which we calculated in salts of our own choice.", "The remaining notes are on the crystal's structure and ground state.", "DFT often gives a metal weak moments that the real one lacks, so this one's may not be real.", "Spin–orbit coupling takes the ground state's largest spin moment from 0.34 to 0.22 μB."]}, "run_times": {"this_property": ["r²SCAN single point with electric field gradients (6 atoms, 16×16×16 k-mesh, spin-polarised): 2.0 min on 16 vCPUs (Intel Xeon).", "r²SCAN single point with electric field gradients on a coarser k-mesh as a check (6 atoms, 12×12×12 k-mesh, spin-polarised): 2.0 min on 4 vCPUs (Intel Xeon).", "r²SCAN single point (6 atoms, 10×10×10 k-mesh, spin-polarised): 29 s on 16 vCPUs (AMD EPYC).", "Together these used 48 vCPU-minutes."]}}